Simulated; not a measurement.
{"formula": "C7H5N", "space_group": "Pc", "property": "Bader charges", "method": {"name": "r²SCAN+rVV10, with Bader's analysis of an all-electron density by linearised augmented plane waves (LAPW), on the structure that was relaxed by PAW", "program": "dft", "known_error": "We give no figure for the error by LAPW, which is used since the crystal has a C–C bond under 1.3 Å. How the electrons of a short C–C bond, triple or double, are divided between its two carbons is sensitive to the method and the basis, so those carbons' own charges are less sure than an element's mean."}, "notes": ["Sites are numbered by element in the order of the structure's list, and are given only where an element's atoms differ by 0.05 e or more.", "A Bader charge is not an oxidation state: in a salt it's usually smaller, and in an alloy it also counts how the atoms share the space.", "Our own script averages the atoms' charges, and gives any maximum of the density on a bond between two like atoms of a non-metal or metalloid to those atoms.", "The remaining notes are on the crystal's structure and ground state.", "In a crystal of molecules, the gap in r²SCAN+rVV10 was typically 35 to 45% narrower than by G₀W₀ in our tests."], "values": {"mean_charges_e": {"C": 0.11, "H": 0.1, "N": -1.28}, "charges_of_unlike_sites_e": {"C1": -0.02, "C2": -0.37, "C3": 0.07, "C4": 0.59, "C5": 0.0, "C6": -0.01, "C7": 0.55, "H1": 0.04, "H2": 0.09, "H3": 0.06, "H4": 0.05, "H5": 0.24}, "mean_basin_volumes_Å3": {"C": 11.9, "H": 6.5, "N": 15.5}}, "structure": {"cell": {"a": 3.703, "b": 5.894, "c": 12.044, "beta": 95.31}, "sites": [["C", "2a", 0, 0.0143, 0], ["C", "2a", 0.1527, 0.1219, 0.5629], ["C", "2a", 0.3242, 0.2762, 0.6411], ["C", "2a", 0.3761, 0.2164, 0.7543], ["C", "2a", 0.4441, 0.4905, 0.6105], ["C", "2a", 0.6047, 0.3682, 0.1927], ["C", "2a", 0.6434, 0.4435, 0.3024], ["H", "2a", 0.2864, 0.0513, 0.7813], ["H", "2a", 0.4119, 0.4552, 0.024], ["H", "2a", 0.7017, 0.202, 0.1711], ["H", "2a", 0.7696, 0.337, 0.3687], ["H", "2a", 0.8536, 0.1363, 0.9468], ["N", "2a", 0.5318, 0.3518, 0.8329]], "relaxed_in": "r²SCAN+rVV10", "starting_structure": "a measured one from the Crystallography Open Database"}, "ground_state": {"method": "r²SCAN+rVV10", "program": "dft", "energy_above_hull_meV_per_atom": 366, "magnetic_order": "none"}, "notes_on_the_results": {"notes": ["The remaining notes are on the crystal's structure and ground state.", "Its volume ends 6% smaller than in the measured structure from which it began. The calculation leaves out thermal and zero-point expansion."]}, "run_times": {"this_property": ["r²SCAN+rVV10 all-electron LAPW single point with Bader charges (26 atoms, 160 k-points): 1.9 min on 16 vCPUs (Intel Xeon)."]}}